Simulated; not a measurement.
{"formula": "MgCd2S3", "space_group": "Cmc2_1", "property": "lattice thermal conductivity", "of": {"temperature_K": 600}, "method": {"name": "the phonons' Boltzmann equation with three-phonon, four-phonon and isotope scattering, and wave-like tunnelling between branches, on forces from r²SCAN", "program": "The DFT code, phono3py 4.13 and FourPhonon 1.3, with our own scripts for the force constants", "known_error": "In our tests near 300 K, some in PBEsol, crystals that were too anharmonic for this method or had imaginary modes came out at 0.3 to 4 times the measured value."}, "notes": ["Mg and Cd are ordered here on sites with like surroundings, over which a real sample may mix them at random. The conductivity is the ordered model's. Scattering by disorder is left out, so the disordered alloy's may be several times lower, above all where it mixes unlike masses.", "An element's sites are numbered in the order in which the structure lists them.", "Wavevectors q are in the reciprocal axes of the conventional cell.", "The remaining notes are on the crystal's structure and ground state.", "The gap in r²SCAN is typically 20 to 30% too narrow, by our tests."], "caution": "Some of these results are doubtful; see the notes after them.", "structure": {"cell": {"a": 12.341, "b": 7.125, "c": 6.669}, "sites": [["Mg", "4a", 0, 0.1645, 0], ["Cd", "8b", 0.1652, 0.3313, 0.4989], ["S", "4a", 0, 0.1559, 0.3675], ["S", "8b", 0.1617, 0.3289, 0.8817]], "relaxed_in": "r²SCAN", "starting_structure": "a calculated one from the Alexandria database"}, "values": {"conductivity_W_per_m_K": null}, "ground_state": {"method": "r²SCAN", "program": "dft", "energy_above_hull_meV_per_atom": 8, "magnetic_order": "none"}, "notes_on_the_results": {"notes": ["The conductivity isn't settled, since in displacements as large as thermal motion's at 600 K the cubic forces are 33.3% of the harmonic ones, and we trust force constants of the lattice at rest only up to 30%. Its phonons' widths are on average 3.5% of their frequencies. The fitted force constants give no imaginary phonon.", "The solution itself came to 2.86 W/(m K), as a mean over directions. That and the figures below may be far off, and count as no values. In our tests, crystals that were too anharmonic mostly came out at 0.4 to 0.9 times their measured conductivities, but CuI at 4 times. The force constants were fitted to the forces in 118 randomly displaced supercells, with Born charges found by perturbation theory with r²SCAN.", "By direction, the solution came to 2.57 W/(m K) along a, 2.80 along b and 3.20 along c.", "The heat capacity is 1.65 MJ/(m³ K). In displacements as large as classical thermal motion's, the cubic forces are 33% of the harmonic ones. The strongest bonds set that figure, which says little of a loosely held atom. Over all the modes, most of which carry little heat, the phonons' widths are on average 3.5% of their frequencies, and would be 2.3% without four-phonon scattering. Four-phonon collisions make 29% of the scattering of those that carry the heat.", "Half of the heat is carried by phonons below 33 cm⁻¹, and nine tenths below 64, in a spectrum that reaches 377 and whose widest gap runs from 295 to 329. Half is carried by free paths of over 80 nm, in modes that hold 0.41% of the heat capacity. Half is carried by phonons that are faster than 2.0 km/s, and half by those that live longer than 36 ps. These medians follow whichever modes still carry the heat, so more scattering can raise them.", "By frequency, 24% of the heat is carried below 20 cm⁻¹, and from there, in steps of 10 cm⁻¹, the shares are 21, 25, 12, 7, 2, 2, 1 and 1%, with 5% above 100. By branch, counted from the lowest at each wavevector, the first 6 carry 27, 32, 24, 3, 2 and 1%, and the other 30 together 10%.", "These are the 8 modes with the largest shares of the heat on this mesh of 810 wavevectors, each with its number of equivalent wavevectors, its frequency, speed and lifetime, and their joint share: branch 3 at q = (1/5, 1/9, 1/9), ×8, 42 cm⁻¹, 4.1 km/s, 27 ps, 3.3%; branch 3 at q = (0, 1/9, 1/9), ×4, 34 cm⁻¹, 4.2 km/s, 44 ps, 3.2%; branch 3 at q = (1/5, 0, 1/9), ×4, 35 cm⁻¹, 4.2 km/s, 43 ps, 3.1%; branch 3 at q = (0, 0, 1/9), ×2, 28 cm⁻¹, 4.8 km/s, 50 ps, 2.9%; branch 3 at q = (0, 1/9, 0), ×2, 24 cm⁻¹, 4.5 km/s, 61 ps, 2.8%; branch 3 at q = (1/5, 1/9, 0), ×4, 34 cm⁻¹, 4.3 km/s, 37 ps, 2.7%; branch 3 at q = (1/5, 0, 0), ×2, 25 cm⁻¹, 4.4 km/s, 57 ps, 2.7%; branch 2 at q = (1/5, 1/9, 1/9), ×8, 20 cm⁻¹, 2.5 km/s, 60 ps, 2.6%. The modes nearest Γ also stand for the longer waves that the mesh misses, so their shares, and those of the lowest frequencies, depend on the mesh. The four-phonon rates are sampled at random, so the lifetime and share of a mode that is scattered mostly that way can be far off.", "It would be 42% higher without four-phonon scattering, 1% higher with one isotope of each element, and the same by relaxation times, which treat every collision as resisting the flow. Tunnelling between modes gives 5% of it, or 0.14 W/(m K), which is left out of the shares of the heat above. Our own correction for the longest sound waves, which phono3py's mesh samples poorly, gives 15% of the conductivity. In grains of 100 nm, whose walls scatter every phonon, it is 1.62 W/(m K), or 57% as much. Of the heat in those grains, tunnelling aside, half is carried below 39 cm⁻¹ and nine tenths below 92, and the lowest three branches carry 70%. With the bulk crystal's tunnelling, the conductivity within such a grain is 1.42 W/(m K) along a, 1.57 along b and 1.88 along c. Tunnelling isn't calculated again for the mean values without four-phonon scattering, with one isotope of each element and in grains, but is held at 0.14 W/(m K).", "By the fitted force constants, the lowest optical mode at Γ is 49 cm⁻¹, moving the atoms mostly along a, with 79% of its kinetic energy on Cd and 18% on S (11% on S2); and the lowest mode of the waves that double the cell, at q = (0, 0, 1/2), is 39 cm⁻¹, moving the atoms mostly along a, with 76% of its kinetic energy on Cd and 21% on S (14% on S2). Under 40 cm⁻¹ the fit can be off by tens of cm⁻¹, and can hide a weak instability.", "A separate calculation of its harmonic spectrum, by frozen waves, found no imaginary mode at its own wavevectors."]}, "run_times": {"this_property": ["Drawing of randomly displaced supercells: 2 s on 4 vCPUs (AMD EPYC).", "r²SCAN single point, 118 runs: from 9 s (48 atoms, 6 k-points) to 34 s (60 atoms, 9 k-points) on 16 vCPUs (AMD EPYC), summing to 33 min.", "r²SCAN single point, 4 runs (36 atoms, 2×2×2 k-mesh): 23 to 28 s each on 4 vCPUs (AMD EPYC), summing to 1.7 min.", "r²SCAN DFPT permittivity and Born charges with their ground state (12 atoms, 72 k-points, further k-points of its own for the field's response): 21 s on 16 vCPUs (AMD EPYC).", "phono3py and FourPhonon, phonon Boltzmann transport with three-phonon scattering and randomly sampled four-phonon processes, after a fit of force constants to given forces (12 atoms, 810 three-phonon q-points): 3.7 min on 16 vCPUs (Intel Xeon).", "Together these used 9.9 vCPU-hours."]}}